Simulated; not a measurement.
{"formula": "YIn", "space_group": "Cmcm", "property": "Bader charges", "method": {"name": "r²SCAN, with Bader's analysis of the density", "program": "our DFT code", "known_error": "In our tests on over 100 crystals, our DFT code's and VASP's mean charges of an element differed by 0.01 e in the median, and by about 0.3 e at most, in perchlorates, where our DFT code's match a calculation with all the electrons."}, "notes": ["A Bader charge is not an oxidation state: in a salt it's usually smaller, and in an alloy it also counts how the atoms share the space.", "Our own script averages the atoms' charges, and gives any maximum of the density on a bond between two like atoms of a non-metal or metalloid to those atoms.", "Electrons between the atoms, as in an electride, count as an atom's unless the density has a maximum there."], "caution": "The crystal's structure or ground state is in some doubt; see the notes after the results.", "values": {"mean_charges_e": {"Y": 1.57, "In": -1.57}, "mean_basin_volumes_Å3": {"Y": 19.1, "In": 37.5}}, "structure": {"cell": {"a": 4.546, "b": 11.43, "c": 4.36}, "sites": [["Y", "4c", 0, 0.137, 0.25], ["In", "4c", 0, 0.4163, 0.25]], "relaxed_in": "r²SCAN", "starting_structure": "a calculated one from the Alexandria database"}, "ground_state": {"method": "r²SCAN", "program": "our DFT code", "energy_above_hull_meV_per_atom": 0, "magnetic_order": "ferromagnetic", "kind_of_order_is_decided_in_this_method": false}, "notes_on_the_results": {"notes": ["The remaining notes are on the crystal's structure and ground state.", "The magnetic order is undecided, since the lowest states are too close to rank with confidence. DFT often gives a metal weak moments that the real one lacks, so this one's may not be real."]}, "run_times": {"this_property": ["Our DFT code, r²SCAN single point with Bader charges (4 atoms, 1,944 k-points, spin-polarised): 34 s on 16 vCPUs (AMD EPYC)."]}}